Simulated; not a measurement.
{"formula": "Ca2CoSn8", "space_group": "P4/mmm", "property": "Bader charges", "method": {"name": "r²SCAN, with Bader's analysis of the density", "program": "our DFT code", "known_error": "In our tests on over 100 crystals, our DFT code's and VASP's mean charges of an element differed by 0.01 e in the median, and by about 0.3 e at most, in perchlorates, where our DFT code's match a calculation with all the electrons."}, "notes": ["Sites are numbered by element in the order of the structure's list, and are given only where an element's atoms differ by 0.05 e or more.", "A Bader charge is not an oxidation state: in a salt it's usually smaller, and in an alloy it also counts how the atoms share the space.", "Our own script averages the atoms' charges, and gives any maximum of the density on a bond between two like atoms of a non-metal or metalloid to those atoms.", "Electrons between the atoms, as in an electride, count as an atom's unless the density has a maximum there.", "The values leave out spin–orbit coupling.", "The remaining notes are on the crystal's structure and ground state.", "r²SCAN puts the magnetic metals Cr, Fe and Co too low in energy beside many of their compounds, so one that has been made can seem unstable, most of all where that element is among its competing phases. r²SCAN puts grey tin, the reference for Sn, about 0.1 eV per atom too far below white tin, the metal (against the real difference in Mehl et al., arXiv:2010.07168). So a metal's formation energy can be about 0.1 eV too high for each Sn atom, as our fit to measured intermetallics also finds, with a wide scatter. That changes its energy above the hull only where elemental Sn is a competing phase."], "caution": "The crystal's structure or ground state is in some doubt; see the notes after the results.", "values": {"mean_charges_e": {"Ca": 1.33, "Co": -0.33, "Sn": -0.29}, "charges_of_unlike_sites_e": {"Sn1": -0.41, "Sn2": -0.45, "Sn3": -0.15}, "mean_basin_volumes_Å3": {"Ca": 14.1, "Co": 15.2, "Sn": 28.3}}, "structure": {"cell": {"a": 4.629, "c": 12.587}, "sites": [["Ca", "2g", 0, 0, 0.3036], ["Co", "1a", 0, 0, 0], ["Sn", "2e", 0, 0.5, 0.5], ["Sn", "2h", 0.5, 0.5, 0.3066], ["Sn", "4i", 0, 0.5, 0.1166]], "relaxed_in": "r²SCAN", "starting_structure": "a calculated one from the Alexandria database"}, "ground_state": {"method": "r²SCAN", "program": "our DFT code", "energy_above_hull_meV_per_atom": 94, "magnetic_order": "antiferromagnetic", "kind_of_order_is_decided_in_this_method": false}, "notes_on_the_results": {"notes": ["The remaining notes are on the crystal's structure and ground state.", "The magnetic order is undecided, since the lowest states are too close to rank with confidence. Only some starts reach its moments, and DFT often gives such a metal moments that the real one lacks, so this one's may not be real."]}, "run_times": {"this_property": ["Our DFT code, r²SCAN single point with Bader charges (22 atoms, 196 k-points, spin-polarised): 75 s on 16 vCPUs (AMD EPYC)."]}}